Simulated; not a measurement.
{"formula": "Sr2ZnSi2O7", "space_group": "P-42_1m", "property": "surface energy and band edges", "of": {"face": "(1 1 0)", "terminations": ["Sr, with 2 O at 0.57 Å beneath it as cut", "SiO, with 2 O at 0.63 Å beneath it as cut"]}, "method": {"name": "r²SCAN on a slab, with HSE06 for the band edges that are marked so", "program": "dft", "known_error": "In our tests on ten faces, ionisation energies were on average 0.4 eV off in HSE06 and 0.8 in r²SCAN, and up to 1.1 and 1.7 too low (MgO), and seven faces' affinities 0.3 and 0.4 eV off on average, and up to 0.9 and 1.2; the surface energy is untested."}, "notes": ["The band edges are the crystal's own, and leave out the face's states in the gap, which either side may hold.", "The cut isn't flat, but goes round some atoms.", "The cut breaks 12.0 Sr–O (2.55 to 2.78 Å), 3.4 Zn–O (1.95 Å) and 1.7 Si–O (1.67 Å) bonds per nm², for the two new faces together.", "The slab's two sides differ, so its energy and stress are their means, and any pair of numbers is in the order of the terminations.", "The slab is bare and stoichiometric. A learned potential (PET-OMat) chose its cut and starting positions, from which r²SCAN relaxed it, with its middle held. A reconstruction may have been missed.", "The remaining notes are on the crystal's structure and ground state.", "The gap in r²SCAN is typically 20 to 30% too narrow, by our tests."], "caution": "Some of these results are doubtful; see the notes after them.", "values": {"mean_surface_energy_J_per_m2": 1.2, "ionisation_energy_eV": [5.2, 6.68], "electron_affinity_eV": [0.61, 2.09], "ionisation_energy_hse06_eV": [6.09, 7.51], "electron_affinity_hse06_eV": [0.28, 1.7], "filled_surface_states_above_valence_top_eV": 0.23, "empty_surface_states_below_conduction_bottom_eV": 0.61, "mean_tensile_surface_stress_averaged_over_directions_N_per_m": -0.4, "outer_atoms_move_out_from_slab_middle_A": [{"Sr": -0.34}, {"O": -0.06, "Si": -0.25}]}, "structure": {"cell": {"a": 8.002, "c": 5.169}, "sites": [["Sr", "4e", 0.1655, 0.6655, 0.4931], ["Zn", "2a", 0, 0, 0], ["Si", "4e", 0.3613, 0.8613, 0.0529], ["O", "2c", 0, 0.5, 0.8393], ["O", "4e", 0.3603, 0.8603, 0.7432], ["O", "8f", 0.0799, 0.1903, 0.8012]], "relaxed_in": "r²SCAN", "starting_structure": "a calculated one from the Materials Project", "slab": {"atoms": 72, "thickness_A": 17.0, "surface_cell": {"a": 5.17, "b": 11.32, "gamma": 90.0}}}, "ground_state": {"method": "r²SCAN", "program": "dft", "energy_above_hull_meV_per_atom": 0, "magnetic_order": "none"}, "notes_on_the_results": {"notes": ["The lowest of the face's empty states lies only 1.22 eV under the lower of the two vacuum levels. If it's on that side, it may reach well outside the face."]}, "run_times": {"this_property": ["The learned potential PET-OMat, first guess at the structure, which DFT may not use (24 atoms): 8 s on 4 vCPUs (Intel Xeon).", "The learned potential PET-OMat, screening and relaxations of candidate slabs, 3 runs (at most 128 atoms): from 3.4 min (1 face) to 12 min (12 faces) on 16 vCPUs, summing to 21 min.", "r²SCAN relaxation in a fixed cell, 6 runs (cell with vacuum): from 40 s (48 atoms, 8 k-points, 7 steps) to 92 s (120 atoms, 4 k-points, 6 steps) on 16 vCPUs (AMD EPYC), summing to 6.1 min.", "r²SCAN single point, 9 runs (cell with vacuum): from 21 s (48 atoms, 6 k-points) to 85 s (120 atoms, 9 k-points) on 16 vCPUs (AMD EPYC), summing to 5.4 min.", "r²SCAN single point, 4 runs: from 13 s (24 atoms, 36 k-points) to 55 s (48 atoms, 6 k-points, cell with vacuum) on 4 vCPUs, summing to 1.8 min.", "r²SCAN single point with band energies, 3 runs (cell with vacuum): from 77 s (72 atoms, 8 k-points, bands at 18 k-points) to 3.4 min (120 atoms, 9 k-points, bands at 14 k-points) on 16 vCPUs (AMD EPYC), summing to 6.2 min.", "r²SCAN single point with band energies, 2 runs (24 atoms, bands at 1 k-point): 11 s (16 k-points) and 17 s (36 k-points) on 4 vCPUs (AMD EPYC).", "HSE06 single point (24 atoms, 16 k-points): 10 s on 16 vCPUs (AMD EPYC).", "HSE06 single point, unfinished (72 atoms, 4 k-points, cell with vacuum): 5.0 h on 16 vCPUs (AMD EPYC).", "HSE06 single point, 2 runs (48 atoms, 6 k-points, cell with vacuum): 9.2 to 12 min each on 16 vCPUs (AMD EPYC).", "Together these used 96 vCPU-hours.", "These runs were for 3 cuts of its faces together."]}}